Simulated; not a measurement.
{"formula": "TcO2", "space_group": "P2_1/c", "property": "magnetic ground state among collinear orders", "method": {"name": "r²SCAN", "program": "dft", "known_error": "On insulators without a U in our tests, it told rightly whether a magnet has a net moment or is an antiferromagnet in 124 of 135, missed measured ordered moments by 0.4 μB on average, and gave an order to 9 of 22 that really have none. Its competing phases and elements may have used one too. Put on one zero, their energies agreed within 0.13 meV per atom in nine of ten, but about one magnetic run in fifty ended in another state."}, "notes": ["The moments are spins alone, and a site's is that within a sphere whose radius is about 0.4 of its atom's shortest bond. That holds only a third to three quarters of a 4d or 5d ion's spin.", "A label such as O2 counts that element's sites, in the structure's order."], "caution": "Some of these results are doubtful; see the notes after them.", "structure": {"cell": {"a": 5.508, "b": 4.804, "c": 5.533, "beta": 117.84}, "sites": [["Tc", "4e", 0.2375, 0.0079, 0.2208], ["O", "4e", 0.1139, 0.7015, 0.3791], ["O", "4e", 0.3938, 0.1839, 0.5944]], "relaxed_in": "r²SCAN", "starting_structure": "a calculated one from the Materials Project"}, "values": {"magnetic_order": "antiferromagnetic", "kind_of_order_is_decided_in_this_method": true, "net_moment_μB_per_formula_unit": 0.0, "site_moments_μB": {"Tc": [1.18, -1.18], "O2": [0.04, -0.04]}, "list_of_orders": [{"order": "the ground state's order (spins opposed in all of the Tc–Tc pairs at 2.62 Å, none at 3.09 Å, all at 3.61 Å, all at 3.66 Å, none at 3.68 Å and all at 3.71 Å)", "energy_meV_per_magnetic_atom": -166}, {"order": "spins opposed in all of the Tc–Tc pairs at 2.62 Å, all at 3.09 Å, all at 3.61 Å, none at 3.66 Å, none at 3.68 Å and all at 3.71 Å", "energy_meV_per_magnetic_atom": -139}, {"order": "spins opposed in all of the Tc–Tc pairs at 2.62 Å, all at 3.09 Å, none at 3.61 Å, all at 3.66 Å, all at 3.68 Å and none at 3.71 Å", "energy_meV_per_magnetic_atom": -122}, {"order": "spins opposed in none of the Tc–Tc pairs at 2.62 Å, none at 3.09 Å, all at 3.61 Å, all at 3.66 Å, all at 3.68 Å and all at 3.71 Å (0.9 μB on Tc)", "energy_meV_per_magnetic_atom": -109}, {"order": "parallel spins (0.2 μB on Tc)", "energy_meV_per_magnetic_atom": 0}]}, "ground_state": {"method": "r²SCAN", "program": "dft", "energy_above_hull_meV_per_atom": 0}, "notes_on_the_results": {"notes": ["By their coarse meshes of k-points, the list's energies can be several meV off.", "Spins are opposed in all of the Tc–Tc pairs at 2.62 Å and in none at 3.09 Å. The spins form (1 0 −2) layers 1.1 to 1.6 Å apart, two up and two down. The pairs that O bridges at over 140° are Tc–O–Tc at 3.71 Å (140°), all opposed.", "This is the lowest state found from 22 collinear starts. The list's distances and energies, per Tc, are from rougher runs with fewer k-points, on one structure close to the final one. With the two compared states relaxed and with the full k-points, this state lies 119 meV per Tc below parallel spins. The list leaves out further states, from −36 up. In the list, the states at −139, −122, −109 and 0 are metals.", "Without a U, the gap in r²SCAN of a compound with moments on an open d shell can be several times too narrow."]}}